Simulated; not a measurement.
{"formula": "W3MoSe2S6", "space_group": "P3m1", "property": "piezoelectric response", "method": {"name": "r²SCAN+rVV10, from the Berry phases and stresses of strained cells, the Born charges and the vibrations at Γ, at 0 K, with the response to a field in r²SCAN", "program": "dft", "known_error": "In our tests of r²SCAN on three crystals like wurtzite, d₃₃ was 2 to 20% from the measured one, and a soft crystal's coefficients, or those whose electrons' and atoms' parts largely cancel, can be much further off."}, "notes": ["The coefficients are the independent ones of one domain, in Voigt's notation, with x along a and y in the plane of a and b. e is for a held strain, and d for a free crystal. Both change sign in the inverted crystal.", "The values leave out spin–orbit coupling.", "The remaining notes are on the crystal's structure and ground state.", "With spin–orbit coupling a gap in r²SCAN+rVV10 is usually too narrow, so it needn't be nearer the real one than the gap without."], "caution": "Some of these results are doubtful; see the notes after them.", "structure": {"cell": {"a": 3.202, "c": 25.288}, "sites": [["W", "1a", 0, 0, 0], ["W", "1a", 0, 0, 0.4993], ["W", "1b", "1/3", "2/3", 0.7454], ["Mo", "1b", "1/3", "2/3", 0.2539], ["Se", "1b", "1/3", "2/3", 0.0673], ["Se", "1b", "1/3", "2/3", 0.9327], ["S", "1a", 0, 0, 0.1927], ["S", "1a", 0, 0, 0.315], ["S", "1a", 0, 0, 0.684], ["S", "1a", 0, 0, 0.8068], ["S", "1b", "1/3", "2/3", 0.438], ["S", "1b", "1/3", "2/3", 0.5607]], "relaxed_in": "r²SCAN+rVV10", "starting_structure": "a calculated one from the Alexandria database"}, "values": {"largest_longitudinal_e_C_per_m2": 0.04, "largest_longitudinal_d_pC_per_N": 0.2, "largest_shear_d_pC_per_N": 0.5, "size_of_hydrostatic_d_pC_per_N": 0.1, "largest_longitudinal_g_mV_m_per_N": 1.9, "largest_thickness_coupling_k2_percent": 0.0, "largest_shear_thickness_coupling_k2_percent": 0.0, "largest_clamped_film_e31f_C_per_m2": 0.05, "largest_harvesting_figure_GPa": 0.02, "e_C_per_m2": {"e15": 0.0, "e22": 0.04, "e31": 0.0, "e33": 0.0}, "d_pC_per_N": {"d15": 0.1, "d22": 0.2, "d31": 0.0, "d33": 0.1}, "elastic_constants_GPa": {"C11": 238, "C12": 54.9, "C13": 10.6, "C33": 48.7, "C44": 15.8, "C14": 0.0}}, "ground_state": {"method": "r²SCAN+rVV10", "program": "dft", "energy_above_hull_meV_per_atom": 26, "magnetic_order": "none"}, "notes_on_the_results": {"notes": ["The longitudinal e is largest in size along (x, y, z) = (0.00, 1.00, 0.01), at +0.04 C/m². Of that, +0.06 comes from the electrons with the atoms held, and −0.02 from the atoms' shifts.", "A plate's most nearly longitudinal thickness vibration has a coupling k² of under 0.1%, however the plate is cut. A shear thickness vibration's k² is under 0.1% in any cut.", "In a film that its substrate holds in the plane, the transverse coefficient e₃₁,f, which is the charge on its faces for a stretch in the plane, is up to 0.05 C/m² in size, with the film's normal along (x, y, z) = (0.00, 1.00, 0.00). With that normal, e₃₁,f is −0.05 C/m² for a stretch along (x, y, z) = (1.00, 0.00, 0.00), against 0.00 for one across that. Of the −0.05, −0.07 comes from the electrons with the atoms held, and +0.02 from the atoms' shifts. The harvesting figure e₃₁,f²/ε is under 0.1 GPa.", "In size, the largest longitudinal d is 0.2 pC/N, along (x, y, z) = (0.00, 1.00, 0.07). The largest voltage coefficient g of a plate with electrodes on its faces, which is d over the free crystal's permittivity, both along its normal, is 1.9 mV m/N, along (x, y, z) = (0.00, 0.99, 0.12). The largest shear coefficient of any cut is 0.5 pC/N in size, with the field along a, and the shear in a plane that contains the field. The hydrostatic coefficient, which is the polarisation that an equal pressure on all sides gives, is 0.1 pC/N in size. For a field along the polar axis, in whichever sense gives the larger result, the least of the three principal strain coefficients is 0.0 pC/N. That is no further from zero than its error of 0.8 pC/N, so its sign isn't settled.", "No total e here reaches 0.1 C/m², and two programs' values can differ by 0.02 C/m², so e and the figures that follow from it are rough.", "The lowest vibration at Γ, at 16 cm⁻¹, is too near zero to tell whether the crystal would distort.", "The remaining notes are on the crystal's structure and ground state.", "At its size, the gap in r²SCAN+rVV10 is typically 20 to 40% too narrow, by our tests, and can be under half the real one."]}, "run_times": {"this_property": ["r²SCAN+rVV10 finite-difference Γ-point phonons with their ground state (12 atoms, 144 k-points): 2.2 min on 16 vCPUs (Intel Xeon).", "r²SCAN DFPT permittivity and Born charges with their ground state (12 atoms, 144 k-points, further k-points of its own for the field's response): 23 s on 16 vCPUs (AMD EPYC).", "r²SCAN+rVV10 single point with Berry-phase polarisation, 5 runs (12 atoms, 392 k-points): 5 to 29 s each on 16 vCPUs, summing to 79 s.", "Together these used 63 vCPU-minutes."]}}